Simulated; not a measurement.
{"formula": "ZnCo2F6", "space_group": "P-31m", "property": "band gap and magnetic moments under pressure", "method": {"name": "r²SCAN+U (U = 2.3 eV on Co), from cells of slightly less and more volume with the shape and atoms relaxed, at 0 K", "program": "dft", "known_error": "In our tests of r²SCAN on nine mostly stiff crystals without moments, the gap's dE/d ln V was on average 1.0 eV from the measured one and its dE/dP 7 meV per GPa, though a soft crystal's error per GPa can be many times that, and those tests say nothing of a magnet's slopes."}, "notes": ["The remaining notes are on the crystal's structure and ground state.", "In our tests on five chlorides and bromides, the gap in r²SCAN with a U was up to 1.5 eV too narrow. We have tested no fluoride, whose gap may be several eV too narrow.", "r²SCAN+U can choose the wrong magnetic order, or give one to a crystal that really has none."], "values": {"gap_slope_with_pressure_meV_per_GPa": 28.1, "gap_slope_with_log_volume_eV": -3.02, "least_direct_gap_slope_with_log_volume_eV": -3.02, "log_moment_slope_with_log_volume": 0.0, "hydrostatic_bulk_modulus_GPa": 107}, "structure": {"cell": {"a": 5.189, "c": 4.392}, "sites": [["Zn", "1a", 0, 0, 0], ["Co", "2d", "1/3", "2/3", 0.5], ["F", "6k", 0.3304, 0, 0.2562]], "relaxed_in": "r²SCAN+U (U = 2.3 eV on Co)", "starting_structure": "a calculated one from the Alexandria database"}, "ground_state": {"method": "r²SCAN+U", "program": "dft", "energy_above_hull_meV_per_atom": 34, "band_gap_eV": 3.71, "magnetic_order": "antiferromagnetic"}, "notes_on_the_results": {"notes": ["With 2% less and more volume (steps of 0.02 in ln V), and the shape and atoms relaxed, in the same magnetic order, the pressure changes by +2.24 and −2.05 GPa, which is a bulk modulus of 107 GPa. Each 1% of volume changes a by 0.20% and c by 0.60%.", "The r²SCAN+U gap changes by +59 meV when squeezed and by −62 meV when stretched, so dE/d ln V is −3.02 eV and dE/dP is 28.1 meV per GPa.", "The gap stays direct, so the least direct gap has nearly the same slope.", "The integral of the spin density's size, which is 0.67 μB per atom, changes by −0.01% when squeezed and by 0.00% when stretched, so d ln m/d ln V is 0.00."]}, "run_times": {"this_property": ["r²SCAN+U relaxation in a fixed cell, 5 runs (18 atoms, 245 k-points, spin-polarised): from 13 s (1 step) to 23 s (4 steps) on 16 vCPUs (AMD EPYC), summing to 91 s.", "r²SCAN+U single point with band energies, 3 runs (18 atoms, 245 k-points, bands at 24 k-points, spin-polarised): 10 to 12 s each on 16 vCPUs (AMD EPYC), summing to 33 s.", "Together these used 33 vCPU-minutes."]}}